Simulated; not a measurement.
{"formula": "KAl2(PO4)2F·4H2O", "space_group": "Pba2", "property": "Raman spectrum", "method": {"name": "harmonic modes at Γ, from force constants by displacements in r²SCAN+rVV10, and Born charges and Raman tensors by perturbation theory in r²SCAN, with Placzek's formula for a powder's areas at 532 nm and 300 K, off resonance", "program": "The DFT code, with our own scripts for the modes, their symmetries and their areas", "known_error": "In our tests on 40 insulators, half of 110 measured Raman lines were met within 1.4%, and nine in ten within 7%; the line of largest area was the one that is measured strongest in 8 of 10 crystals (whose spectra we took from memory), and no efficiency was set against a measured one."}, "notes": ["Strongest means of largest area. Widths aren't calculated, and a narrow line may stand taller.", "Only a few kinds of bond are examined in naming a mode's motion, so it may also stretch others.", "Polar modes are given at their transverse frequencies, with only the Raman area that is scattered within about 15 cm⁻¹ of those. Their longitudinal and oblique waves scatter at other frequencies, and are left out of the lines, the total and the shares.", "Stability away from Γ wasn't calculated.", "The remaining notes are on the crystal's structure and ground state.", "The gap in r²SCAN+rVV10 is typically 20 to 30% too narrow, by our tests."], "caution": "Some of these results are doubtful; see the notes after them.", "values": {"lines_allowed_by_symmetry": 153, "strongest_line_cm-1": 3399, "strongest_line_percent_of_area": 11, "strongest_line_efficiency_1e-9_per_cm_per_sr": 19, "total_efficiency_1e-9_per_cm_per_sr": 170, "lines": [{"frequency_cm-1": 80, "symmetry": "A1", "area_percent_of_strongest": 2, "kinetic_energy_and_motion": "O 71%, P 18%"}, {"frequency_cm-1": 87, "symmetry": "B1", "area_percent_of_strongest": "<1", "kinetic_energy_and_motion": "K 55%, O 31%"}, {"frequency_cm-1": 88, "symmetry": "A2", "area_percent_of_strongest": "<1", "kinetic_energy_and_motion": "K 90%"}, {"frequency_cm-1": 99, "symmetry": "B2", "area_percent_of_strongest": 3, "kinetic_energy_and_motion": "O 53%, K 24%"}, {"frequency_cm-1": 99, "symmetry": "A1", "area_percent_of_strongest": 2, "kinetic_energy_and_motion": "K 85%"}, {"frequency_cm-1": 109, "symmetry": "B2", "area_percent_of_strongest": "<1", "kinetic_energy_and_motion": "K 67%, O 21%"}, {"frequency_cm-1": 118, "symmetry": "B1", "area_percent_of_strongest": "<1", "kinetic_energy_and_motion": "O 45%, K 32%"}, {"frequency_cm-1": 119, "symmetry": "A2", "area_percent_of_strongest": 2, "kinetic_energy_and_motion": "O 69%"}, {"frequency_cm-1": 124, "symmetry": "B2", "area_percent_of_strongest": "<1", "kinetic_energy_and_motion": "O 72%"}, {"frequency_cm-1": 126, "symmetry": "A1", "area_percent_of_strongest": "<1", "kinetic_energy_and_motion": "O 89%; turns PO₄ groups"}, {"frequency_cm-1": 134, "symmetry": "B1", "area_percent_of_strongest": "<1", "kinetic_energy_and_motion": "O 53%, F 20%"}, {"frequency_cm-1": 143, "symmetry": "B2", "area_percent_of_strongest": "<1", "kinetic_energy_and_motion": "O 52%, K 36%"}, {"frequency_cm-1": 148, "symmetry": "A2", "area_percent_of_strongest": 3, "kinetic_energy_and_motion": "O 70%"}, {"frequency_cm-1": 170, "symmetry": "A2", "area_percent_of_strongest": 3, "kinetic_energy_and_motion": "O 80%"}, {"frequency_cm-1": 171, "symmetry": "B1", "area_percent_of_strongest": "<1", "kinetic_energy_and_motion": "K 76%, O 18%"}, {"frequency_cm-1": 172, "symmetry": "A2", "area_percent_of_strongest": "<1", "kinetic_energy_and_motion": "O 74%, P 19%; shifts PO₄ groups"}, {"frequency_cm-1": 176, "symmetry": "B2", "area_percent_of_strongest": "<1", "kinetic_energy_and_motion": "K 44%, O 34%"}, {"frequency_cm-1": 180, "symmetry": "A1", "area_percent_of_strongest": 3, "kinetic_energy_and_motion": "O 82%"}, {"frequency_cm-1": 181, "symmetry": "B1", "area_percent_of_strongest": 6, "kinetic_energy_and_motion": "O 72%; shifts H₂O groups"}, {"frequency_cm-1": 183, "symmetry": "A1", "area_percent_of_strongest": 4, "kinetic_energy_and_motion": "O 84%"}, {"frequency_cm-1": 187, "symmetry": "B2", "area_percent_of_strongest": 16, "kinetic_energy_and_motion": "O 70%; shifts H₂O groups"}, {"frequency_cm-1": 195, "symmetry": "B1", "area_percent_of_strongest": 4, "kinetic_energy_and_motion": "O 69%"}, {"frequency_cm-1": 214, "symmetry": "A1", "area_percent_of_strongest": 6, "kinetic_energy_and_motion": "O 76%"}, {"frequency_cm-1": 223, "symmetry": "B2", "area_percent_of_strongest": 1, "kinetic_energy_and_motion": "O 69%"}, {"frequency_cm-1": 224, "symmetry": "A2", "area_percent_of_strongest": "<1", "kinetic_energy_and_motion": "O 83%; shifts H₂O groups"}, {"frequency_cm-1": 229, "symmetry": "A1", "area_percent_of_strongest": 4, "kinetic_energy_and_motion": "O 77%, H 18%; shifts H₂O groups"}, {"frequency_cm-1": 234, "symmetry": "B1", "area_percent_of_strongest": "<1", "kinetic_energy_and_motion": "O 84%"}, {"frequency_cm-1": 234, "symmetry": "A2", "area_percent_of_strongest": "<1", "kinetic_energy_and_motion": "O 64%, P 23%; shifts PO₄ groups"}, {"frequency_cm-1": 242, "symmetry": "B2", "area_percent_of_strongest": 7, "kinetic_energy_and_motion": "O 70%, P 16%"}, {"frequency_cm-1": 244, "symmetry": "B1", "area_percent_of_strongest": 5, "kinetic_energy_and_motion": "O 76%"}, {"frequency_cm-1": 248, "symmetry": "A1", "area_percent_of_strongest": 2, "kinetic_energy_and_motion": "O 61%"}, {"frequency_cm-1": 249, "symmetry": "B2", "area_percent_of_strongest": 2, "kinetic_energy_and_motion": "O 83%"}, {"frequency_cm-1": 250, "symmetry": "A2", "area_percent_of_strongest": "<1", "kinetic_energy_and_motion": "O 71%"}, {"frequency_cm-1": 254, "symmetry": "B1", "area_percent_of_strongest": 4, "kinetic_energy_and_motion": "O 76%"}, {"frequency_cm-1": 267, "symmetry": "A2", "area_percent_of_strongest": "<1", "kinetic_energy_and_motion": "O 81%; shifts H₂O groups"}, {"frequency_cm-1": 280, "symmetry": "A1", "area_percent_of_strongest": "<1", "kinetic_energy_and_motion": "O 85%"}, {"frequency_cm-1": 285, "symmetry": "A2", "area_percent_of_strongest": "<1", "kinetic_energy_and_motion": "O 68%"}, {"frequency_cm-1": 286, "symmetry": "B1", "area_percent_of_strongest": "<1", "kinetic_energy_and_motion": "O 69%"}, {"frequency_cm-1": 291, "symmetry": "B2", "area_percent_of_strongest": 5, "kinetic_energy_and_motion": "O 71%, F 17%"}, {"frequency_cm-1": 294, "symmetry": "B2", "area_percent_of_strongest": 2, "kinetic_energy_and_motion": "O 54%, F 21%"}, {"frequency_cm-1": 298, "symmetry": "B1", "area_percent_of_strongest": 1, "kinetic_energy_and_motion": "O 70%, F 21%"}, {"frequency_cm-1": 300, "symmetry": "A1", "area_percent_of_strongest": 17, "kinetic_energy_and_motion": "O 45%, F 40%"}, {"frequency_cm-1": 309, "symmetry": "B2", "area_percent_of_strongest": 3, "kinetic_energy_and_motion": "O 87%"}, {"frequency_cm-1": 314, "symmetry": "A2", "area_percent_of_strongest": "<1", "kinetic_energy_and_motion": "O 75%"}, {"frequency_cm-1": 315, "symmetry": "B1", "area_percent_of_strongest": 16, "kinetic_energy_and_motion": "O 79%"}, {"frequency_cm-1": 325, "symmetry": "A2", "area_percent_of_strongest": "<1", "kinetic_energy_and_motion": "O 81%"}, {"frequency_cm-1": 334, "symmetry": "B1", "area_percent_of_strongest": 5, "kinetic_energy_and_motion": "O 67%, Al 16%; shifts H₂O groups"}, {"frequency_cm-1": 342, "symmetry": "A1", "area_percent_of_strongest": 2, "kinetic_energy_and_motion": "O 84%; shifts H₂O groups"}, {"frequency_cm-1": 346, "symmetry": "B2", "area_percent_of_strongest": 4, "kinetic_energy_and_motion": "O 72%; shifts H₂O groups"}, {"frequency_cm-1": 355, "symmetry": "A1", "area_percent_of_strongest": "<1", "kinetic_energy_and_motion": "O 77%"}, {"frequency_cm-1": 362, "symmetry": "B2", "area_percent_of_strongest": "<1", "kinetic_energy_and_motion": "O 66%, F 16%; shifts H₂O groups"}, {"frequency_cm-1": 364, "symmetry": "A2", "area_percent_of_strongest": "<1", "kinetic_energy_and_motion": "O 44%, F 38%"}, {"frequency_cm-1": 367, "symmetry": "B1", "area_percent_of_strongest": 1, "kinetic_energy_and_motion": "O 60%, F 17%, Al 15%"}, {"frequency_cm-1": 379, "symmetry": "A2", "area_percent_of_strongest": 1, "kinetic_energy_and_motion": "O 85%; shifts H₂O groups"}, {"frequency_cm-1": 381, "symmetry": "A1", "area_percent_of_strongest": 19, "kinetic_energy_and_motion": "O 67%, Al 16%"}, {"frequency_cm-1": 386, "symmetry": "B2", "area_percent_of_strongest": 4, "kinetic_energy_and_motion": "O 60%, Al 31%"}, {"frequency_cm-1": 393, "symmetry": "A1", "area_percent_of_strongest": 2, "kinetic_energy_and_motion": "O 67%, Al 29%"}, {"frequency_cm-1": 396, "symmetry": "B1", "area_percent_of_strongest": 3, "kinetic_energy_and_motion": "O 83%"}, {"frequency_cm-1": 398, "symmetry": "A2", "area_percent_of_strongest": "<1", "kinetic_energy_and_motion": "O 52%, Al 39%; stretches Al–O"}, {"frequency_cm-1": 409, "symmetry": "B2", "area_percent_of_strongest": 2, "kinetic_energy_and_motion": "O 66%, Al 25%"}, {"frequency_cm-1": 413, "symmetry": "B1", "area_percent_of_strongest": 2, "kinetic_energy_and_motion": "O 54%, Al 38%"}, {"frequency_cm-1": 439, "symmetry": "B1", "area_percent_of_strongest": 4, "kinetic_energy_and_motion": "O 71%, Al 18%"}, {"frequency_cm-1": 446, "symmetry": "A2", "area_percent_of_strongest": "<1", "kinetic_energy_and_motion": "O 75%"}, {"frequency_cm-1": 449, "symmetry": "A1", "area_percent_of_strongest": 2, "kinetic_energy_and_motion": "O 66%, Al 26%"}, {"frequency_cm-1": 451, "symmetry": "B2", "area_percent_of_strongest": 9, "kinetic_energy_and_motion": "O 85%; bends PO₄ groups"}, {"frequency_cm-1": 457, "symmetry": "B2", "area_percent_of_strongest": "<1", "kinetic_energy_and_motion": "O 52%, Al 39%; stretches Al–O"}, {"frequency_cm-1": 459, "symmetry": "A2", "area_percent_of_strongest": 1, "kinetic_energy_and_motion": "O 81%, Al 16%; bends PO₄ groups"}, {"frequency_cm-1": 459, "symmetry": "B1", "area_percent_of_strongest": 1, "kinetic_energy_and_motion": "O 63%, Al 30%; stretches Al–O"}, {"frequency_cm-1": 472, "symmetry": "A1", "area_percent_of_strongest": 5, "kinetic_energy_and_motion": "O 68%, Al 23%"}, {"frequency_cm-1": 477, "symmetry": "A1", "area_percent_of_strongest": 20, "kinetic_energy_and_motion": "O 59%, Al 17%"}, {"frequency_cm-1": 486, "symmetry": "A2", "area_percent_of_strongest": "<1", "kinetic_energy_and_motion": "O 42%, Al 41%"}, {"frequency_cm-1": 506, "symmetry": "A1", "area_percent_of_strongest": 25, "kinetic_energy_and_motion": "Al 46%, O 41%; stretches Al–O"}, {"frequency_cm-1": 513, "symmetry": "B1", "area_percent_of_strongest": 4, "kinetic_energy_and_motion": "O 42%, Al 24%"}, {"frequency_cm-1": 517, "symmetry": "A2", "area_percent_of_strongest": "<1", "kinetic_energy_and_motion": "O 48%, Al 42%; stretches Al–O"}, {"frequency_cm-1": 518, "symmetry": "B2", "area_percent_of_strongest": 2, "kinetic_energy_and_motion": "O 42%, Al 33%; stretches Al–O"}, {"frequency_cm-1": 538, "symmetry": "B2", "area_percent_of_strongest": "<1", "kinetic_energy_and_motion": "O 46%, F 28%, P 15%; bends PO₄ groups"}, {"frequency_cm-1": 540, "symmetry": "B1", "area_percent_of_strongest": "<1", "kinetic_energy_and_motion": "O 39%, F 33%"}, {"frequency_cm-1": 553, "symmetry": "A2", "area_percent_of_strongest": "<1", "kinetic_energy_and_motion": "H 79%, O 17%; turns H₂O groups"}, {"frequency_cm-1": 562, "symmetry": "B1", "area_percent_of_strongest": "<1", "kinetic_energy_and_motion": "O 58%, F 20%; bends PO₄ groups"}, {"frequency_cm-1": 563, "symmetry": "B2", "area_percent_of_strongest": "<1", "kinetic_energy_and_motion": "O 48%, F 30%; stretches Al–F"}, {"frequency_cm-1": 567, "symmetry": "A2", "area_percent_of_strongest": 4, "kinetic_energy_and_motion": "O 75%; bends PO₄ groups"}, {"frequency_cm-1": 580, "symmetry": "A1", "area_percent_of_strongest": 7, "kinetic_energy_and_motion": "O 63%, H 24%; bends PO₄ groups"}, {"frequency_cm-1": 595, "symmetry": "A1", "area_percent_of_strongest": 12, "kinetic_energy_and_motion": "H 42%, O 32%, Al 20%"}, {"frequency_cm-1": 601, "symmetry": "B1", "area_percent_of_strongest": 2, "kinetic_energy_and_motion": "H 52%, Al 20%, O 20%"}, {"frequency_cm-1": 612, "symmetry": "B2", "area_percent_of_strongest": 2, "kinetic_energy_and_motion": "H 39%, O 32%, Al 18%"}, {"frequency_cm-1": 637, "symmetry": "A2", "area_percent_of_strongest": "<1", "kinetic_energy_and_motion": "O 45%, P 22%, Al 18%; bends PO₄ groups"}, {"frequency_cm-1": 640, "symmetry": "B2", "area_percent_of_strongest": 3, "kinetic_energy_and_motion": "H 64%, O 22%; turns H₂O groups"}, {"frequency_cm-1": 652, "symmetry": "B1", "area_percent_of_strongest": "<1", "kinetic_energy_and_motion": "O 51%, P 22%; bends PO₄ groups"}, {"frequency_cm-1": 660, "symmetry": "A1", "area_percent_of_strongest": 2, "kinetic_energy_and_motion": "H 41%, O 34%"}, {"frequency_cm-1": 661, "symmetry": "B1", "area_percent_of_strongest": 1, "kinetic_energy_and_motion": "H 36%, O 33%"}, {"frequency_cm-1": 663, "symmetry": "A1", "area_percent_of_strongest": 3, "kinetic_energy_and_motion": "O 45%, P 24%, Al 16%; bends PO₄ groups"}, {"frequency_cm-1": 666, "symmetry": "B2", "area_percent_of_strongest": "<1", "kinetic_energy_and_motion": "O 63%, P 23%; bends PO₄ groups"}, {"frequency_cm-1": 679, "symmetry": "A1", "area_percent_of_strongest": "<1", "kinetic_energy_and_motion": "H 47%, O 30%"}, {"frequency_cm-1": 682, "symmetry": "B1", "area_percent_of_strongest": 1, "kinetic_energy_and_motion": "H 56%, O 28%; turns H₂O groups"}, {"frequency_cm-1": 684, "symmetry": "A2", "area_percent_of_strongest": "<1", "kinetic_energy_and_motion": "O 58%, Al 18%, P 18%; bends PO₄ groups"}, {"frequency_cm-1": 685, "symmetry": "B2", "area_percent_of_strongest": "<1", "kinetic_energy_and_motion": "H 55%, O 23%; turns H₂O groups"}, {"frequency_cm-1": 767, "symmetry": "A1", "area_percent_of_strongest": "<1", "kinetic_energy_and_motion": "H 91%; turns H₂O groups"}, {"frequency_cm-1": 768, "symmetry": "A2", "area_percent_of_strongest": "<1", "kinetic_energy_and_motion": "H 72%; turns H₂O groups"}, {"frequency_cm-1": 818, "symmetry": "B2", "area_percent_of_strongest": "<1", "kinetic_energy_and_motion": "H 89%; turns H₂O groups"}, {"frequency_cm-1": 853, "symmetry": "B1", "area_percent_of_strongest": 2, "kinetic_energy_and_motion": "H 89%; turns H₂O groups"}, {"frequency_cm-1": 870, "symmetry": "B1", "area_percent_of_strongest": "<1", "kinetic_energy_and_motion": "H 89%; turns H₂O groups"}, {"frequency_cm-1": 875, "symmetry": "A2", "area_percent_of_strongest": "<1", "kinetic_energy_and_motion": "H 90%; turns H₂O groups"}, {"frequency_cm-1": 906, "symmetry": "A2", "area_percent_of_strongest": "<1", "kinetic_energy_and_motion": "H 85%; turns H₂O groups"}, {"frequency_cm-1": 915, "symmetry": "B2", "area_percent_of_strongest": 3, "kinetic_energy_and_motion": "H 91%; turns H₂O groups"}, {"frequency_cm-1": 936, "symmetry": "A2", "area_percent_of_strongest": "<1", "kinetic_energy_and_motion": "H 82%; turns H₂O groups"}, {"frequency_cm-1": 944, "symmetry": "A1", "area_percent_of_strongest": 1, "kinetic_energy_and_motion": "H 94%; turns H₂O groups"}, {"frequency_cm-1": 948, "symmetry": "B2", "area_percent_of_strongest": "<1", "kinetic_energy_and_motion": "H 89%; turns H₂O groups"}, {"frequency_cm-1": 950, "symmetry": "B1", "area_percent_of_strongest": "<1", "kinetic_energy_and_motion": "H 89%; turns H₂O groups"}, {"frequency_cm-1": 965, "symmetry": "A1", "area_percent_of_strongest": 3, "kinetic_energy_and_motion": "H 72%, O 17%; turns H₂O groups"}, {"frequency_cm-1": 1004, "symmetry": "B1", "area_percent_of_strongest": 3, "kinetic_energy_and_motion": "O 81%; stretches P–O"}, {"frequency_cm-1": 1006, "symmetry": "B2", "area_percent_of_strongest": 7, "kinetic_energy_and_motion": "O 76%; stretches P–O"}, {"frequency_cm-1": 1006, "symmetry": "A1", "area_percent_of_strongest": 89, "kinetic_energy_and_motion": "O 80%; stretches P–O"}, {"frequency_cm-1": 1014, "symmetry": "A2", "area_percent_of_strongest": "<1", "kinetic_energy_and_motion": "O 78%; stretches P–O"}, {"frequency_cm-1": 1044, "symmetry": "B2", "area_percent_of_strongest": "<1", "kinetic_energy_and_motion": "O 57%, P 30%; stretches P–O antisymmetrically"}, {"frequency_cm-1": 1050, "symmetry": "B1", "area_percent_of_strongest": 1, "kinetic_energy_and_motion": "O 59%, P 27%; stretches P–O antisymmetrically"}, {"frequency_cm-1": 1056, "symmetry": "A2", "area_percent_of_strongest": "<1", "kinetic_energy_and_motion": "O 69%, P 27%; stretches P–O antisymmetrically"}, {"frequency_cm-1": 1058, "symmetry": "A1", "area_percent_of_strongest": 3, "kinetic_energy_and_motion": "O 57%, P 35%; stretches P–O antisymmetrically"}, {"frequency_cm-1": 1072, "symmetry": "A1", "area_percent_of_strongest": 3, "kinetic_energy_and_motion": "O 49%, H 26%, P 25%; stretches P–O antisymmetrically"}, {"frequency_cm-1": 1078, "symmetry": "B1", "area_percent_of_strongest": 1, "kinetic_energy_and_motion": "O 65%, P 31%; stretches P–O antisymmetrically"}, {"frequency_cm-1": 1083, "symmetry": "A2", "area_percent_of_strongest": "<1", "kinetic_energy_and_motion": "O 59%, P 37%; stretches P–O antisymmetrically"}, {"frequency_cm-1": 1084, "symmetry": "B2", "area_percent_of_strongest": 3, "kinetic_energy_and_motion": "O 48%, H 31%, P 20%; stretches P–O antisymmetrically"}, {"frequency_cm-1": 1087, "symmetry": "B2", "area_percent_of_strongest": "<1", "kinetic_energy_and_motion": "H 55%, O 32%"}, {"frequency_cm-1": 1094, "symmetry": "A1", "area_percent_of_strongest": 5, "kinetic_energy_and_motion": "H 69%, O 20%; turns H₂O groups"}, {"frequency_cm-1": 1099, "symmetry": "B1", "area_percent_of_strongest": "<1", "kinetic_energy_and_motion": "H 80%; turns H₂O groups"}, {"frequency_cm-1": 1100, "symmetry": "A1", "area_percent_of_strongest": 3, "kinetic_energy_and_motion": "O 64%, P 25%; stretches P–O antisymmetrically"}, {"frequency_cm-1": 1111, "symmetry": "A2", "area_percent_of_strongest": "<1", "kinetic_energy_and_motion": "H 95%; turns H₂O groups"}, {"frequency_cm-1": 1156, "symmetry": "B2", "area_percent_of_strongest": "<1", "kinetic_energy_and_motion": "O 62%, P 35%; stretches P–O antisymmetrically"}, {"frequency_cm-1": 1157, "symmetry": "B1", "area_percent_of_strongest": "<1", "kinetic_energy_and_motion": "O 60%, P 32%; stretches P–O antisymmetrically"}, {"frequency_cm-1": 1180, "symmetry": "A2", "area_percent_of_strongest": 1, "kinetic_energy_and_motion": "O 62%, P 33%; stretches P–O antisymmetrically"}, {"frequency_cm-1": 1584, "symmetry": "A1", "area_percent_of_strongest": 1, "kinetic_energy_and_motion": "H 93%; bends H₂O groups"}, {"frequency_cm-1": 1592, "symmetry": "B2", "area_percent_of_strongest": "<1", "kinetic_energy_and_motion": "H 93%; bends H₂O groups"}, {"frequency_cm-1": 1601, "symmetry": "B1", "area_percent_of_strongest": "<1", "kinetic_energy_and_motion": "H 94%; bends H₂O groups"}, {"frequency_cm-1": 1603, "symmetry": "A2", "area_percent_of_strongest": "<1", "kinetic_energy_and_motion": "H 93%; bends H₂O groups"}, {"frequency_cm-1": 1640, "symmetry": "B1", "area_percent_of_strongest": 6, "kinetic_energy_and_motion": "H 94%; bends H₂O groups"}, {"frequency_cm-1": 1641, "symmetry": "A2", "area_percent_of_strongest": "<1", "kinetic_energy_and_motion": "H 94%; bends H₂O groups"}, {"frequency_cm-1": 1647, "symmetry": "B2", "area_percent_of_strongest": 1, "kinetic_energy_and_motion": "H 93%; bends H₂O groups"}, {"frequency_cm-1": 1659, "symmetry": "A1", "area_percent_of_strongest": 3, "kinetic_energy_and_motion": "H 93%; bends H₂O groups"}, {"frequency_cm-1": 3234, "symmetry": "A1", "area_percent_of_strongest": 26, "kinetic_energy_and_motion": "H 92%; stretches O–H antisymmetrically"}, {"frequency_cm-1": 3235, "symmetry": "B1", "area_percent_of_strongest": 67, "kinetic_energy_and_motion": "H 92%; stretches O–H antisymmetrically"}, {"frequency_cm-1": 3251, "symmetry": "B2", "area_percent_of_strongest": 14, "kinetic_energy_and_motion": "H 95%; stretches O–H"}, {"frequency_cm-1": 3260, "symmetry": "A2", "area_percent_of_strongest": 5, "kinetic_energy_and_motion": "H 94%; stretches O–H"}, {"frequency_cm-1": 3277, "symmetry": "A1", "area_percent_of_strongest": 88, "kinetic_energy_and_motion": "H 95%; stretches O–H"}, {"frequency_cm-1": 3286, "symmetry": "B1", "area_percent_of_strongest": 29, "kinetic_energy_and_motion": "H 95%; stretches O–H"}, {"frequency_cm-1": 3287, "symmetry": "A2", "area_percent_of_strongest": "<1", "kinetic_energy_and_motion": "H 94%; stretches O–H"}, {"frequency_cm-1": 3308, "symmetry": "B2", "area_percent_of_strongest": 4, "kinetic_energy_and_motion": "H 94%; stretches O–H"}, {"frequency_cm-1": 3329, "symmetry": "A1", "area_percent_of_strongest": 3, "kinetic_energy_and_motion": "H 92%; stretches O–H antisymmetrically"}, {"frequency_cm-1": 3330, "symmetry": "B2", "area_percent_of_strongest": 54, "kinetic_energy_and_motion": "H 92%; stretches O–H antisymmetrically"}, {"frequency_cm-1": 3330, "symmetry": "B1", "area_percent_of_strongest": 4, "kinetic_energy_and_motion": "H 96%; stretches O–H symmetrically"}, {"frequency_cm-1": 3337, "symmetry": "A2", "area_percent_of_strongest": 20, "kinetic_energy_and_motion": "H 96%; stretches O–H symmetrically"}, {"frequency_cm-1": 3399, "symmetry": "A1", "area_percent_of_strongest": 100, "kinetic_energy_and_motion": "H 96%; stretches O–H symmetrically"}, {"frequency_cm-1": 3405, "symmetry": "B2", "area_percent_of_strongest": 32, "kinetic_energy_and_motion": "H 95%; stretches O–H"}, {"frequency_cm-1": 3439, "symmetry": "B1", "area_percent_of_strongest": 18, "kinetic_energy_and_motion": "H 92%; stretches O–H antisymmetrically"}, {"frequency_cm-1": 3452, "symmetry": "A2", "area_percent_of_strongest": "<1", "kinetic_energy_and_motion": "H 92%; stretches O–H antisymmetrically"}], "optical_modes_by_where_symmetry_allows_them": {"Raman": "38A2", "Raman and infrared": "37A1 + 39B1 + 39B2"}, "mean_electronic_permittivity": 2.37}, "structure": {"cell": {"a": 9.249, "b": 9.712, "c": 5.474}, "sites": [["K", "2a", 0, 0, 0.0011], ["Al", "4c", 0.1431, 0.3906, 0.0464], ["H", "4c", 0.0178, 0.729, 0.3637], ["H", "4c", 0.1468, 0.227, 0.4006], ["H", "4c", 0.2156, 0.8845, 0.4404], ["H", "4c", 0.2252, 0.5392, 0.4109], ["P", "4c", 0.1452, 0.6764, 0.7939], ["O", "4c", 0.0204, 0.324, 0.8133], ["O", "4c", 0.0725, 0.248, 0.2761], ["O", "4c", 0.1846, 0.7091, 0.5266], ["O", "4c", 0.2105, 0.536, 0.8614], ["O", "4c", 0.2021, 0.7864, 0.9693], ["O", "4c", 0.2369, 0.9585, 0.3227], ["F", "2b", 0, 0.5, 0.1803]], "relaxed_in": "r²SCAN+rVV10", "starting_structure": "a measured one from the Crystallography Open Database"}, "ground_state": {"method": "r²SCAN+rVV10", "program": "dft", "energy_above_hull_meV_per_atom": 0, "magnetic_order": "none"}, "notes_on_the_results": {"notes": ["The line at 1006 cm⁻¹ is 89% as strong as the strongest, so a small error could make them change places.", "In the vibration at 3399 cm⁻¹, with the largest move of an atom taken as 0.1 Å, the first-order changes of length include +0.05 to +0.10 Å for O–H (0.98 to 0.99 Å long).", "For the three strongest lines, the sites with at least 15% of the kinetic energy are: H3 (41%) and H4 (30%) in the A1 line at 3399 cm⁻¹; O3 (46%), O1 (16%) and O4 (16%) in the A1 line at 1006 cm⁻¹; H1 (64%) in the A1 line at 3277 cm⁻¹. An element's sites are numbered in the structure's order."]}, "run_times": {"this_property": ["r²SCAN+rVV10 finite-difference Γ-point phonons with their ground state (52 atoms, 24 k-points): 8.0 min on 16 vCPUs (AMD EPYC).", "r²SCAN DFPT permittivity and Born charges with their ground state (52 atoms, 24 k-points, further k-points of its own for the field's response): 19 s on 16 vCPUs (AMD EPYC).", "r²SCAN DFPT Raman tensors and χ⁽²⁾ with their ground state (52 atoms, 12 k-points, 36-point k-mesh for the density and further k-points of its own for the field's response): 84 s on 16 vCPUs (AMD EPYC).", "Together these used 2.6 vCPU-hours."]}}